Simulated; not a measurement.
{"formula": "Ca3GeN", "space_group": "Pm-3m", "property": "surface energy and work function", "of": {"face": "(2 1 0)", "termination": "half a plane of Ca2N, with CaGe at 1.07 Å beneath it as cut"}, "method": {"name": "r²SCAN on a slab", "program": "dft", "known_error": "In our r²SCAN tests on four faces of Fe and Ni, work functions were 0.25 to 1.0 eV too low, and Fe's mean surface energy matched measurement; other magnets' are untested."}, "notes": ["Those differ slightly, which adds to the error of any difference between the runs, and can by itself fail a check.", "The slab was started in the crystal's magnetic order, and no other was tried at the face.", "The surface stress is rough: in our test on one face of a metal, it went from 0.8 to 1.9 N/m with the mesh and the thickness.", "The cut leaves half of one plane on each side, and a face that ends in a whole plane can have very different values.", "The cut breaks 19.5 Ca–Ge (3.39 Å) and 7.8 Ca–N (2.40 Å) bonds per nm², for the two new faces together.", "The slab is bare and stoichiometric. A learned potential (PET-OMat) chose its cut and starting positions, from which r²SCAN relaxed it. A reconstruction may have been missed, and no other thickness was tried."], "caution": "Some of these results are doubtful; see the notes after them.", "values": {"surface_energy_J_per_m2": 1.0, "work_function_eV": 2.38, "tensile_surface_stress_averaged_over_directions_N_per_m": -0.5, "outer_atoms_move_out_from_slab_middle_A": {"Ca": {"least": -0.21, "greatest": 0.09}, "N": -1.18}}, "structure": {"cell": {"a": 4.792}, "sites": [["Ca", "3c", 0, 0.5, 0.5], ["Ge", "1a", 0, 0, 0], ["N", "1b", 0.5, 0.5, 0.5]], "relaxed_in": "r²SCAN", "starting_structure": "a measured one from the Crystallography Open Database", "slab": {"atoms": 50, "thickness_A": 10.7, "surface_cell": {"a": 9.58, "b": 10.72, "gamma": 90.0}}}, "ground_state": {"method": "r²SCAN", "program": "dft", "energy_above_hull_meV_per_atom": 0, "magnetic_order": "ferromagnetic", "kind_of_order_is_decided_in_this_method": false}, "notes_on_the_results": {"notes": ["Relaxing forms new Ge–N bonds of 1.88 Å.", "It moves N atoms by up to 1.6 Å, so the values are of a face that has rearranged, and may no longer end as it was cut.", "Another cut of this face gives 0.99 J/m², as the mean of its two sides.", "The remaining notes are on the crystal's structure and ground state.", "The magnetic order is undecided, since the lowest states are too close to rank with confidence. DFT often gives a metal weak moments that the real one lacks, so this one's may not be real."]}, "run_times": {"this_property": ["The learned potential PET-OMat, first guess at the structure, which DFT may not use (5 atoms): 8 s on 4 vCPUs (Intel Xeon).", "The learned potential PET-OMat, screening and relaxations of candidate slabs, 4 runs (at most 96 atoms): from 35 s (1 face) to 3.0 min (7 faces) on 16 vCPUs (AMD EPYC), summing to 5.3 min.", "r²SCAN relaxation in a fixed cell, 5 runs (spin-polarised, cell with vacuum): from 35 s (15 atoms, 64 k-points, 5 steps) to 7.3 min (50 atoms, 16 k-points, 8 steps) on 16 vCPUs (AMD EPYC), summing to 15 min.", "r²SCAN single point, 5 runs (spin-polarised): from 28 s (15 atoms, 144 k-points, cell with vacuum) to 6.5 min (50 atoms, 36 k-points, cell with vacuum) on 16 vCPUs (AMD EPYC), summing to 15 min.", "r²SCAN single point, 6 runs (5 atoms, spin-polarised): from 38 s (2,016 k-points) to 2.1 min (2,232 k-points) on 4 vCPUs (AMD EPYC), summing to 8.7 min.", "r²SCAN single point (20 atoms, 96 k-points, spin-polarised, cell with vacuum): 4.5 min on 16 vCPUs (AMD EPYC).", "Together these used 11 vCPU-hours.", "These runs were for 4 cuts of its faces together."]}}